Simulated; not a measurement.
{"formula": "Fe2Ni3Ir2", "space_group": "C2/m", "property": "band gap", "method": {"name": "HSE06, without phonons or spin–orbit coupling", "program": "dft", "known_error": "In our tests HSE06 closed several narrow gaps, of up to 0.3 eV, and an optical one of 0.75 eV. A zero can also be false where the real crystal has a lower symmetry."}, "notes": ["The remaining notes are on the crystal's structure and ground state.", "r²SCAN puts the magnetic metals Cr, Fe and Co too low in energy beside many of their compounds, so one that has been made can seem unstable, most of all where that element is among its competing phases.", "r²SCAN can give a metal moments that are too large, or that the real one lacks, and can choose the wrong order."], "values": {"band_gap_eV": 0.0}, "structure": {"cell": {"a": 8.29, "b": 3.606, "c": 5.762, "beta": 98.18}, "sites": [["Fe", "4i", 0.4266, 0, 0.2717], ["Ni", "2a", 0, 0, 0], ["Ni", "4i", 0.2888, 0, 0.8674], ["Ir", "4i", 0.1408, 0, 0.4224]], "relaxed_in": "r²SCAN", "starting_structure": "a calculated one from the Alexandria database"}, "ground_state": {"method": "r²SCAN", "program": "dft", "energy_above_hull_meV_per_atom": 81, "band_gap_eV": 0.0, "band_gap_with_spin_orbit_eV": 0.0, "magnetic_order": "ferromagnetic"}, "notes_on_the_results": {"notes": ["Neither spin has a gap at the Fermi level in HSE06."]}, "run_times": {"this_property": ["HSE06 single point with band energies (7 atoms, 240 k-points, bands at 15 k-points, spin-polarised): 64 s on 16 vCPUs (AMD EPYC).", "HSE06 single point (7 atoms, 240 k-points, spin-polarised): 48 s on 16 vCPUs (AMD EPYC).", "Together these used 30 vCPU-minutes."]}}